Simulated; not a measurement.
{"formula": "V2W3Cr4", "space_group": "P-3m1", "property": "relaxed structure and formation energy", "method": {"name": "r²SCAN", "program": "dft", "known_error": "On magnetic metals in our tests, it missed measured formation enthalpies by 0.08 eV per atom and volumes by 2% on average. Its competing phases and elements may have used any of our builds. Put on one zero, their energies agreed within 0.13 meV per atom in nine of ten, but about one magnetic run in fifty ended in another state."}, "notes": ["A learned potential took the relaxation's first steps, and DFT finished it. No distortion of lower symmetry was looked for, except any that an order of spins or orbitals brings, so the crystal may be unstable against one.", "The values with spin–orbit coupling rest on a further run, with no atom moved and the spins started along c. All the others leave it out.", "The hull is built from a list of measured and predicted phases of these elements, in the same method. Most of those were relaxed by a learned potential and then loosely by DFT, which in a few left the potential's cell as it was.", "In our tests the cohesive energies of 22 transition metals missed by 0.4 eV per atom on average, and a compound carries its elements' errors in proportion.", "The states at the Fermi level are averaged over about 0.1 eV.", "A label such as W1 counts that element's sites, in the structure's order.", "The formation energy is relative to bcc V, bcc W and antiferromagnetic bcc Cr.", "Our list of phases has no other structure of this formula, so none was compared.", "r²SCAN puts the magnetic metals Cr, Fe and Co too low in energy beside many of their compounds, so one that has been made can seem unstable, most of all where that element is among its competing phases. In our tests, the formation energies of CoSb, Co₂P, Zr₂Co, HfCo₂, FeGe, FeSi and Cr₃Si lay about 0.1 to 0.2 eV per atom above measured ones, but those of Pt's alloys with Cr or Fe (CrPt₃, FePt, FePt₃ and Fe₃Pt) lay about as far below.", "r²SCAN can give a metal moments that are too large, or that the real one lacks, and can choose the wrong order."], "structure": {"cell": {"a": 4.234, "c": 7.819}, "sites": [["V", "2d", "1/3", "2/3", 0.2152], ["W", "1a", 0, 0, 0], ["W", "2d", "1/3", "2/3", 0.563], ["Cr", "2c", 0, 0, 0.332], ["Cr", "2d", "1/3", "2/3", 0.8902]], "relaxed_in": "r²SCAN", "before_relaxation": {"source": "a calculated one from the Alexandria database", "space_group": "P-3m1", "cell": {"a": 4.244, "c": 7.829}, "sites": [["V", "2d", "1/3", "2/3", 0.2147], ["W", "1a", 0, 0, 0], ["W", "2d", "1/3", "2/3", 0.5637], ["Cr", "2c", 0, 0, 0.3319], ["Cr", "2d", "1/3", "2/3", 0.8906]]}}, "values": {"formation_energy_eV_per_atom": 0.067, "energy_above_hull_meV_per_atom": 119, "cohesive_energy_eV_per_atom": 5.18, "band_gap_eV": 0.0, "states_at_fermi_level_per_eV_per_atom": 0.48, "unenhanced_sommerfeld_coefficient_mJ_per_K2_per_mol_of_atoms": 1.13, "density_g_per_cm3": 11.78, "volume_Å3_per_atom": 13.49, "magnetic_order": "antiferromagnetic", "kind_of_order_is_decided_in_this_method": true, "net_moment_μB_per_formula_unit": 0.0, "formation_energy_with_spin_orbit_eV_per_atom": 0.076, "band_gap_with_spin_orbit_eV": 0.0, "states_at_fermi_level_with_spin_orbit_per_eV_per_atom": 0.48, "dimensions_of_bonding": 3, "is_polar": false, "nearest_neighbours_Å": {"V–Cr": 2.54, "W–Cr": 2.56}, "neighbours": {"V": "7 Cr (1 at 2.54, 3 at 2.58 and 3 at 2.61 Å) and 7 W (1 at 2.72, 3 at 2.97 and 3 at 3.00 Å)", "W1": "8 Cr (6 at 2.59 and 2 at 2.60 Å) and 6 V at 2.97 Å", "W2": "7 Cr (1 at 2.56, 3 at 2.58 and 3 at 3.04 Å), 3 W at 2.64 Å and 4 V (1 at 2.72 and 3 at 3.00 Å)", "Cr1": "7 W (3 at 2.58, 1 at 2.60 and 3 at 3.04 Å), 3 V at 2.61 Å and 4 Cr (1 at 2.63 and 3 at 3.00 Å)", "Cr2": "4 V (1 at 2.54 and 3 at 2.58 Å), 4 W (1 at 2.56 and 3 at 2.59 Å) and 6 Cr (3 at 2.99 and 3 at 3.00 Å)"}, "lowest_mixture_of_other_formulas": [{"formula": "Cr", "share_of_atoms": 0.444}, {"formula": "V4W5", "space_group": "C2/m", "share_of_atoms": 0.333, "formation_energy_eV_per_atom": -0.09, "structure_is_from": "OQMD"}, {"formula": "VW2", "space_group": "I4/mmm", "share_of_atoms": 0.222, "formation_energy_eV_per_atom": -0.096, "structure_is_from": "OQMD"}], "energy_above_that_mixture_meV_per_atom": 119}, "run_times": {"relaxation_and_ground_state": ["The learned potential PET-OMat, first guess at the structure, which DFT may not use (9 atoms): 11 s on 4 vCPUs (AMD EPYC).", "r²SCAN single point, 5 runs (9 atoms, spin-polarised): from 35 s (108 k-points) to 4.3 min (375 k-points, light settings) on 4 vCPUs, summing to 11 min.", "r²SCAN single point, 18 runs (18 atoms, spin-polarised, light settings): from 33 s (225 k-points) to 92 s (288 k-points) on 16 vCPUs (AMD EPYC), summing to 22 min.", "r²SCAN relaxation, 8 runs: from 10 s (9 atoms, 375 k-points, 5 steps) to 26 s (9 atoms, 972 k-points, spin-polarised, 5 steps) on 16 vCPUs (AMD EPYC), summing to 2.4 min.", "r²SCAN single point, 27 runs (9 atoms): from 9 s (375 k-points, light settings) to 55 s (375 k-points, spin-polarised, light settings) on 4 vCPUs, summing to 10 min.", "r²SCAN single point, 7 runs (spin-polarised): from 12 s (9 atoms, 900 k-points) to 20 s (18 atoms, 450 k-points) on 16 vCPUs (AMD EPYC), summing to 1.8 min.", "r²SCAN relaxation, 2 runs (9 atoms, 375 k-points, spin-polarised, 11 steps): 4.9 to 5.0 min each on 16 vCPUs (AMD EPYC).", "r²SCAN single point with band energies (18 atoms, 450 k-points, bands at 115 k-points, spin-polarised): 41 s on 16 vCPUs (AMD EPYC).", "r²SCAN single point with density of states (18 atoms, 98 k-points, 784-point k-mesh for the density of states, spin-polarised): 18 s on 16 vCPUs (AMD EPYC).", "r²SCAN+SOC single point with density of states (18 atoms, 98 k-points, 784-point k-mesh for the density of states): 81 s on 16 vCPUs (AMD EPYC).", "Together these used 12 vCPU-hours."]}}